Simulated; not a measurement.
{"formula": "Hf2NiP", "space_group": "P2_1/m", "property": "surface energy and work function", "of": {"face": "(1 0 0)", "termination": "P, with Hf at 0.39 Å beneath it as cut"}, "method": {"name": "r²SCAN on a slab", "program": "dft", "known_error": "In our r²SCAN tests, work functions were 0.2 eV too low on average and up to 0.7 (37 faces of 16 crystals), and five elements' mean surface energies within 21% of measurement; compounds' are untested."}, "notes": ["The slab has no spin, so any moment that Ni would take up at the face is left out.", "The surface stress is rough: in our test on one face of a metal, it went from 0.8 to 1.9 N/m with the mesh and the thickness.", "The slab is bare and stoichiometric. A learned potential (PET-OMat) chose its cut and starting positions, from which r²SCAN relaxed it. A reconstruction may have been missed, and no other thickness was tried.", "The values leave out spin–orbit coupling."], "values": {"surface_energy_J_per_m2": 2.14, "work_function_eV": 4.26, "tensile_surface_stress_averaged_over_directions_N_per_m": 0.2, "outer_atoms_move_out_from_slab_middle_A": {"P": -0.07}}, "structure": {"cell": {"a": 5.158, "b": 3.573, "c": 7.406, "beta": 109.46}, "sites": [["Hf", "2e", 0.2147, 0.25, 0.4248], ["Hf", "2e", 0.7217, 0.25, 0.929], ["Ni", "2e", 0.1448, 0.25, 0.7914], ["P", "2e", 0.6408, 0.25, 0.2897]], "relaxed_in": "r²SCAN", "starting_structure": "a calculated one from the Materials Project", "slab": {"atoms": 24, "thickness_A": 14.6, "surface_cell": {"a": 3.57, "b": 7.41, "gamma": 90.0}}}, "ground_state": {"method": "r²SCAN", "program": "dft", "energy_above_hull_meV_per_atom": 0, "magnetic_order": "none"}, "notes_on_the_results": {"notes": ["The cut breaks 22.7 Hf–P (2.70 Å), 15.1 Hf–Hf (3.30 to 3.34 Å) and 7.6 Hf–Ni (2.81 Å) bonds per nm², for the two new faces together."]}, "run_times": {"this_property": ["The learned potential PET-OMat, first guess at the structure, which DFT may not use (8 atoms): 13 s on 4 vCPUs (AMD EPYC).", "The learned potential PET-OMat, screening and relaxations of candidate slabs, 4 runs (at most 112 atoms): from 38 s (1 face) to 3.3 min (13 faces) on 16 vCPUs (AMD EPYC), summing to 5.6 min.", "r²SCAN relaxation in a fixed cell, 3 runs (24 atoms, 55 k-points, cell with vacuum): from 98 s (6 steps) to 5.1 min (5 steps) on 4 vCPUs (Intel Xeon), summing to 9.1 min.", "r²SCAN single point, 5 runs: from 52 s (8 atoms, 1,792 k-points) to 6.9 min (24 atoms, 128 k-points, cell with vacuum) on 4 vCPUs (Intel Xeon), summing to 20 min.", "r²SCAN relaxation in a fixed cell (16 atoms, 77 k-points, cell with vacuum, 5 steps): 28 s on 16 vCPUs (AMD EPYC).", "r²SCAN single point, 2 runs: 30 s (8 atoms, 1,760 k-points) and 31 s (16 atoms, 176 k-points, cell with vacuum) on 16 vCPUs (AMD EPYC).", "Together these used 3.9 vCPU-hours.", "These runs were for 4 cuts of its faces together."]}}